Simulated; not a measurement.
{"formula": "MoS2", "space_group": "P6_3/mmc", "property": "Seebeck coefficient against doping and temperature", "of": {"carriers": "holes"}, "method": {"name": "Boltzmann equation at a constant relaxation time, on r²SCAN's bands with spin–orbit coupling and without rVV10", "program": "The DFT code and BoltzTraP2 26.3.1", "known_error": "In our only tests with gaps over 1 eV in r²SCAN, on three oxides and TiCoSb, whose gaps reach 2.2 eV, it fell short of all 14 measured coefficients, typically by a third. Our checks add no k-points between the lines that a note describes, so a value can occasionally be off by several times what they show, above all where many bands cross near an edge, as in a supercell."}, "notes": ["Each mass is that of one parabolic band with as many holes and the same conductivity or Seebeck coefficient. Those are of the holes alone, and count the undoped crystal's own among them.", "The values without an axis are for grains of all orientations side by side.", "While one sign of carrier conducts, the coefficient depends on how the relaxation time changes with energy, and not on its length. The second set of values has scattering in proportion to the density of states, which in doped crystals missed measurements by more, nearly always falling short, and sometimes had the wrong sign.", "The highest power factor is sought among the dopings of 10¹⁷ to 10²¹ per cm³ that give the coefficient the carriers' own sign, and leave the Fermi level within 0.5 eV of the gap.", "Doping only moves the Fermi level in the static crystal's bands, which is crude at 10²¹ per cm³. Phonon drag and polarons are left out, and whether the crystal can be so doped or so heated isn't calculated."], "caution": "Some of these results are doubtful; see the notes after them.", "values": {"net_doping_per_cm3": [1e+18, 1e+19, 1e+20, 1e+21], "seebeck_coefficient_microvolt_per_K": {"300 K": [461, 266, 100, 24], "600 K": [552, 355, 170, 48], "900 K": [479, 407, 218, 75]}, "seebeck_coefficient_with_scattering_by_density_of_states_microvolt_per_K": {"300 K": [416, 224, 70, 13], "600 K": [505, 309, 130, 21], "900 K": [533, 358, 171, 30]}, "seebeck_coefficient_by_axis_microvolt_per_K": {"a": {"300 K": [461, 267, 101, 25], "600 K": [552, 355, 170, 50], "900 K": [456, 406, 218, 79]}, "c": {"300 K": [460, 266, 99, null], "600 K": [553, 356, 172, null], "900 K": [529, 408, 218, 67]}}, "conductivity_over_relaxation_time_1e18_per_ohm_m_s": {"300 K": [0.036, 0.36, 3.5, 32], "600 K": [0.035, 0.35, 3.5, 32], "900 K": [0.042, 0.35, 3.4, 31]}, "conductivity_over_relaxation_time_by_axis_1e18_per_ohm_m_s": {"a": {"300 K": [0.037, 0.37, 3.6, 33], "600 K": [0.036, 0.36, 3.6, 32], "900 K": [0.043, 0.35, 3.5, 32]}, "c": {"300 K": [0.034, 0.34, 3.4, null], "600 K": [0.034, 0.34, 3.4, null], "900 K": [0.039, 0.33, 3.3, 29]}}, "undoped_seebeck_coefficient_microvolt_per_K": {"600 K": -67, "900 K": -22}, "undoped_seebeck_coefficient_with_scattering_by_density_of_states_microvolt_per_K": {"600 K": 723, "900 K": 515}, "undoped_seebeck_coefficient_by_axis_microvolt_per_K": {"a": {"600 K": -197, "900 K": -92}, "c": {"600 K": 386, "900 K": 188}}, "undoped_conductivity_over_relaxation_time_1e18_per_ohm_m_s": {"600 K": 0.00044, "900 K": 0.022}, "undoped_conductivity_over_relaxation_time_by_axis_1e18_per_ohm_m_s": {"a": {"600 K": 0.00051, "900 K": 0.025}, "c": {"600 K": 0.00029, "900 K": 0.017}}, "undoped_carriers_of_each_sign_per_cm3": {"600 K": 6300000000000000.0, "900 K": 3.4e+17}, "fermi_level_below_the_valence_band_top_eV": {"300 K": [-0.07, -0.01, 0.09, 0.43], "600 K": [-0.2, -0.08, 0.07, 0.43], "900 K": [-0.34, -0.17, 0.03, 0.41]}, "conductivity_mass_in_electron_masses": {"300 K": [0.78, 0.78, 0.8, 0.88], "600 K": [0.8, 0.8, 0.81, 0.89], "900 K": [0.81, 0.81, 0.82, 0.91]}, "seebeck_mass_in_electron_masses": {"300 K": [0.78, 0.78, 0.78, 0.8], "600 K": [0.79, 0.79, 0.8, 0.82], "900 K": [0.8, 0.8, 0.8, 0.87]}, "highest_power_factor_over_relaxation_time_1e10_W_per_m_K2_s": {"300 K": 3.7, "600 K": 11, "900 K": 19}, "doping_at_that_power_factor_per_cm3": {"300 K": 6e+19, "600 K": 2e+20, "900 K": 3e+20}, "seebeck_coefficient_at_that_power_factor_microvolt_per_K": {"300 K": 131, "600 K": 127, "900 K": 134}, "gap_of_these_bands_eV": 1.04}, "structure": {"cell": {"a": 3.176, "c": 12.514}, "sites": [["Mo", "2b", 0, 0, 0.25], ["S", "4f", "1/3", "2/3", 0.1258]], "relaxed_in": "r²SCAN+rVV10", "starting_structure": "a calculated one from the Materials Project"}, "ground_state": {"method": "r²SCAN+rVV10", "program": "dft", "energy_above_hull_meV_per_atom": 5, "magnetic_order": "none"}, "notes_on_the_results": {"notes": ["The undoped crystal's own electrons and holes change the coefficient by 10 μV/K or more up to 10¹⁸ per cm³ at 900 K, and the second set's often at heavier doping and lower temperature too. Those values hang on the gap, and on giving electrons and holes the same relaxation time. r²SCAN usually makes a gap too narrow. HSE06 gives these bands a gap of 1.42 eV.", "The bands have a gap of 1.04 eV, against a gap of 1.04 eV without spin–orbit coupling.", "The sums count the calculated bands' states within 1.2 eV of the band edges, with BoltzTraP2's limit on the Fermi function's argument (fd._FD_XMAX) set to 60. For the second set, our script finds the mean squared velocity at each energy in bins of 0.005 meV, on up to eight randomly shifted k-meshes.", "BoltzTraP2 interpolated the bands from 343 k-points that symmetry leaves distinct, and misses further points near the edges by about 1 meV. The crystal's lattice planes lie up to 12.5 Å apart, so each k-point near a band edge was put on a line of 12 across the zone, at right angles to those planes. As a check, the sums were repeated with lines of half as many, and with a Fourier series that is smoother from one line to the next, each time with other random shifts. That changes the given tables of Seebeck coefficients and conductivities by 5% or less, with a coefficient's size taken as at least 86 μV/K and at most 500. Any that it changes by over 5%, or doesn't give, is null, as is an axis's coefficient wherever its conductivity is. So is any mass or power factor that rests on one, or itself changes by over 10%, or whose best doping isn't settled.", "The undoped values hang on the gap, and the coefficient above all on the assumption that electrons and holes have the same relaxation time. At 600 and 900 K the two sets disagree even in its sign, so the bands alone don't settle it. At 600 K they hold only for a perfect crystal, since a real one's defects can outnumber so few carriers. At 300 K so few carriers cross the gap that they aren't given.", "The remaining notes are on the crystal's structure and ground state.", "The crystal lies 5 meV per atom above another structure of this formula, a measured one (COD 1531960) in space group P6_3/mmc too but with its atoms arranged differently.", "At its size, the gap in r²SCAN+rVV10 is typically 20 to 40% too narrow, by our tests, and can be under half the real one."]}, "run_times": {"this_property": ["r²SCAN single point, 2 runs (6 atoms): 3 s (98 k-points) and 3 s (432 k-points) on 4 vCPUs.", "r²SCAN single point with band energies, 3 runs (6 atoms, 98 k-points): from 3 s (bands at 6 k-points) to 5 s (bands at 10 k-points) on 4 vCPUs, summing to 12 s.", "r²SCAN+SOC single point with band energies, 3 runs (6 atoms, 98 k-points): from 8 s (bands at 38 k-points) to 1.9 min (bands at 227 k-points) on 4 vCPUs, summing to 2.2 min.", "r²SCAN+SOC single point with band energies (6 atoms, 98 k-points, bands at 104 k-points): 8 s on 16 vCPUs (Intel Xeon).", "BoltzTraP2, band interpolation and Boltzmann transport, 3 runs (6 atoms, 8 bands): from 16 s (220 irreducible k-points) to 18 s (343 irreducible k-points) on 4 vCPUs (Intel Xeon), summing to 50 s.", "Together these used 15 vCPU-minutes."]}}